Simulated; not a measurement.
{"formula": "CsTlZn2Cl6", "space_group": "C2/c", "property": "electric field gradients and quadrupole couplings", "method": {"name": "r²SCAN+rVV10", "program": "dft", "known_error": "In our tests on 74 crystals, 83 quadrupole couplings of various elements lay typically 10% from the measured ones, and within 25% four times in five, though small ones can be far off."}, "notes": ["The gradients are for atoms at rest. Vzz is the tensor's principal value of largest size. A coupling is the size of eQVzz/h, for the isotope's tabulated quadrupole moment Q (Stone, IAEA, INDC(NDS)-0833, 2021). A site's number counts its element's sites in the structure's order.", "Spin–orbit coupling is left out, which can move the gradients at and beside Tl. In our tests it moved some heavy elements' by next to nothing, and Bi's in Bi₂Se₃ by over half.", "We haven't compared a gradient at Tl with measurement, so the known error doesn't cover it.", "The remaining notes are on the crystal's structure and ground state.", "Without spin–orbit coupling, the gap in r²SCAN+rVV10 of a halide of Tl or Pb is typically about 10% too narrow.", "With spin–orbit coupling a gap in r²SCAN+rVV10 is usually too narrow, so it needn't be nearer the real one than the gap without."], "structure": {"cell": {"a": 13.775, "b": 13.516, "c": 6.812, "beta": 100.24}, "sites": [["Cs", "4e", 0, 0.186, 0.25], ["Tl", "4e", 0, 0.6067, 0.25], ["Zn", "8f", 0.2185, 0.0879, 0.7599], ["Cl", "8f", 0.1185, 0.4165, 0.195], ["Cl", "8f", 0.1443, 0.0211, 0.0106], ["Cl", "8f", 0.1603, 0.2396, 0.6979]], "relaxed_in": "r²SCAN+rVV10", "starting_structure": "a calculated one from the Alexandria database"}, "values": {"sites": {"Cs": {"Vzz_1e21_V_per_m2": 4.28, "asymmetry": 0.37, "isotope": "133Cs", "quadrupole_coupling_size_MHz": 0.355, "highest_NQR_line_MHz": 0.075}, "Tl": {"Vzz_1e21_V_per_m2": 6.58, "asymmetry": 0.43}, "Zn": {"Vzz_1e21_V_per_m2": 4.47, "asymmetry": 0.71, "isotope": "67Zn", "quadrupole_coupling_size_MHz": 13.2, "highest_NQR_line_MHz": 3.66}, "Cl1": {"Vzz_1e21_V_per_m2": 10.9, "asymmetry": 0.11, "Vzz_axis": "towards a neighbouring Zn", "isotope": "35Cl", "quadrupole_coupling_size_MHz": 21.6, "highest_NQR_line_MHz": 10.8}, "Cl2": {"Vzz_1e21_V_per_m2": 10.8, "asymmetry": 0.68, "Vzz_axis": "at 27° to its shortest bond (to Zn)", "isotope": "35Cl", "quadrupole_coupling_size_MHz": 21.3, "highest_NQR_line_MHz": 11.5}, "Cl3": {"Vzz_1e21_V_per_m2": 12.5, "asymmetry": 0.04, "Vzz_axis": "towards a neighbouring Zn", "isotope": "35Cl", "quadrupole_coupling_size_MHz": 24.6, "highest_NQR_line_MHz": 12.3}}}, "ground_state": {"method": "r²SCAN+rVV10", "program": "dft", "energy_above_hull_meV_per_atom": 43, "magnetic_order": "none"}, "notes_on_the_results": {"notes": ["By Löwdin's projections, Cl1's p orbital along the axis of Vzz holds 1.77 electrons, and the two across it 1.90 each on average; Cl2's p orbital along the axis of Vzz holds 1.80 electrons, and the two across it 1.91 each on average; Cl3's p orbital along the axis of Vzz holds 1.76 electrons, and the two across it 1.93 each on average. These counts move charge from anions to cations, so they compare only between sites with like neighbours, and to about 0.03 electron. In our tests an imbalance of under 0.2 electron followed the gradient poorly."]}, "run_times": {"this_property": ["r²SCAN+rVV10 single point with electric field gradients (20 atoms, 75 k-points): 45 s on 16 vCPUs (Intel Xeon).", "r²SCAN+rVV10 single point (20 atoms, 75 k-points): 60 s on 16 vCPUs (Intel Xeon).", "Together these used 28 vCPU-minutes."]}}